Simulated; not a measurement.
{"formula": "LaNi2Cu2", "space_group": "I4/mmm", "property": "Bader charges", "method": {"name": "r²SCAN, with Bader's analysis of the density", "program": "our DFT code", "known_error": "In our tests on over 100 crystals, our DFT code's and VASP's mean charges of an element differed by 0.01 e in the median, and by about 0.3 e at most, in perchlorates, where our DFT code's match a calculation with all the electrons."}, "notes": ["A Bader charge is not an oxidation state: in a salt it's usually smaller, and in an alloy it also counts how the atoms share the space.", "Our own script averages the atoms' charges, and gives any maximum of the density on a bond between two like atoms of a non-metal or metalloid to those atoms.", "Electrons between the atoms, as in an electride, count as an atom's unless the density has a maximum there."], "structure": {"cell": {"a": 3.876, "c": 10.557}, "sites": [["La", "2a", 0, 0, 0], ["Ni", "4e", 0, 0, 0.3893], ["Cu", "4d", 0, 0.5, 0.25]], "relaxed_in": "r²SCAN", "starting_structure": "a calculated one from the Open Quantum Materials Database"}, "values": {"mean_charges_e": {"La": 1.44, "Ni": -0.53, "Cu": -0.19}, "mean_basin_volumes_Å3": {"La": 20.3, "Ni": 15.0, "Cu": 14.5}}, "ground_state": {"method": "r²SCAN", "program": "our DFT code", "energy_above_hull_meV_per_atom": 98, "magnetic_order": "none"}, "run_times": {"this_property": ["Our DFT code, r²SCAN single point with Bader charges (5 atoms, 1,125 k-points): 21 s on 4 vCPUs (Intel Xeon)."]}}